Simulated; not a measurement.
{"formula": "BaY2O4", "space_group": "Pnma", "property": "point defect", "of": {"defect": "interstitial O"}, "method": {"name": "HSE06 supercell at one k-point, with the atoms relaxed from where r²SCAN left them after a search in PBEsol, and corrected for its size, with r²SCAN's changes of energy in a larger supercell of 168 atoms", "program": "VASP 6.6.1, with our DFT code for the band gap and the permittivities, and pydefect 0.10.1 for the correction", "known_error": "This sort of defect wasn't checked systematically, but donors' levels deeper than 0.1 eV were 0.3 eV from measured ones on average, and anion vacancies' 0.5 eV; those tests had no larger supercell and no relaxation in the hybrid."}, "notes": ["Charges from 0 to −2 were calculated, in a supercell of 84 atoms whose images lie 10.4 Å apart. There, at one mean-value k-point, away from Γ, VASP relaxed 30 defect structures with PBEsol, and then, with r²SCAN, the best at each charge that the defect held. A relaxation stops, often at its first step in the second functional, once it is predicted to gain under 4 meV more in the first or 8 meV in the second, and that gain is counted. One that runs out of steps may have up to 50 meV left. The size correction (after Kumagai and Oba) uses a static permittivity of 17.5 to 18.7 by axis.", "Each charge's spin was chosen at a k-point that splits degenerate levels, and in PBEsol unless another came close there, so a higher one may be the true one. Only its likeliest places were calculated, so a lower one may have been missed. Only the nearest neighbours are listed, so longer bonds may be left out.", "The remaining notes are on the crystal's structure and ground state.", "The gap in r²SCAN is typically 20 to 30% too narrow, by our tests."], "caution": "Some of these results are doubtful; see the notes after them.", "structure": {"cell": {"a": 10.412, "b": 3.455, "c": 12.127}, "sites": [["Ba", "4c", 0.2468, 0.25, 0.1491], ["Y", "4c", 0.0735, 0.25, 0.3889], ["Y", "4c", 0.078, 0.25, 0.8911], ["O", "4c", 0.0709, 0.25, 0.5742], ["O", "4c", 0.2906, 0.25, 0.8405], ["O", "4c", 0.384, 0.25, 0.5183], ["O", "4c", 0.4813, 0.25, 0.283]], "relaxed_in": "r²SCAN", "starting_structure": "a calculated one from the Materials Project"}, "values": {"host_band_gap_eV": 4.85, "stable_charges": [0, -2], "further_charges_may_be_stable": true, "transition_levels": [{"charges": "0/-2", "above_valence_band_eV": 2.73, "below_conduction_band_eV": 2.12}]}, "ground_state": {"method": "r²SCAN", "program": "our DFT code", "energy_above_hull_meV_per_atom": 0, "magnetic_order": "none"}, "notes_on_the_results": {"notes": ["VASP then relaxed the perfect cell and three of the defect's structures in HSE06, on the same lattice. The perfect cell's atoms moved by up to 0.01 Å, which gained 0.02 eV, and the defect's structures were given the same moves beforehand. The valence-band top is the perfect cell's highest level, moved by r²SCAN's step from its k-point to the true top. The gap of 4.85 eV is HSE06's by our DFT code on r²SCAN's structure, plus the 0.01 eV by which relaxing widened it at the cell's k-point.", "With r²SCAN, VASP also relaxed the states that are stable or nearly so in a larger supercell, of 168 atoms whose images lie 14.7 Å apart, and corrected them likewise. That changed their energies by −0.01 eV at 0, 0.00 eV at −1 and 0.00 eV at −2. HSE06 wasn't run in that cell, and its energies at those charges are given the same changes.", "As the Fermi level rises through the gap, the defect's charge goes from 0 to −2. (0/−2) lies 2.73 eV above the valence-band top and 2.12 eV below the conduction-band bottom. It takes more than one electron at once (negative U), and there the charge −1 lies 0.12 eV higher. No positive state was found to be stable in the gap.", "Counting from the valence-band top, the study from r²SCAN's energies, in HSE06's gap of 4.84 eV on r²SCAN's structure, has (0/−1) at 2.62 eV; (−1/−2) at 2.72 eV.", "At a charge of −2, it has 3 Y at 2.33 to 2.36 Å, 3 O at 2.47 to 2.60 Å and 2 Ba at 2.54 Å, and one O atom has moved 1.1 Å away from it. At a charge of 0, it has 1 O at 1.46 Å.", "The defect's own relaxation in HSE06 gained 0.03 eV at 0, 0.01 eV at −1 and 0.01 eV at −2.", "The following capture's numbers are only for information, and aren't settled, since one of its two states isn't counted as stable. At a charge of −2 the defect can capture a hole from the valence-band top, which frees 2.61 eV. The atoms then move, by 6.4 amu^½ Å in mass-weighted distance, and give 1.72 eV to phonons, so the emission peaks at 0.89 eV. Of that relaxation, 0.33 eV is the correction for the cell's size, mostly for the ions' polarisation beyond it. The motion and its forces are only those within the cell. By the forces that set off that motion, the phonons' mean energy is 41 meV, and so the Huang–Rhys factor is 41. That makes the band 0.63 eV wide at half its height in the cold, and 0.77 eV at 300 K. The two states' parabolas cross 0.11 eV up, which is the classical barrier to capture without light. Any error in HSE06's gap passes into these energies. This capture is at the level (−1/−2), 2.61 eV above the valence-band top and 2.24 eV below the conduction-band bottom. That isn't among the levels above, since the state at a charge of −1 misses being stable by 0.12 eV where it comes nearest. In that state, with one unpaired electron and 87% of the atoms' spin on two O, it has 1 O at 1.99 Å and 3 Y at 2.26 to 2.30 Å.", "No run was made at a positive charge, since the search stops where PBEsol shows no level of the defect's own for more holes, so such a state isn't ruled out.", "HSE06 often makes so wide a gap too narrow, by a few tenths of an eV or, in the widest, by over 2 eV, so levels may lie further from one edge or both than is given, and one just inside the true gap may be missed.", "The remaining notes are on the crystal's structure and ground state.", "Learned potentials relaxed some other structures of this formula and put them higher, and DFT didn't calculate them, so one may still be lower."]}, "run_times": {"this_property": ["Our DFT code, r²SCAN single point (28 atoms, 24 k-points): 22 s on 4 vCPUs (Intel Xeon 6975P-C).", "Our DFT code, HSE06 single point with band energies (28 atoms, 12 k-points, bands at 4 k-points): 2.0 min on 16 vCPUs (AMD EPYC).", "Our DFT code, r²SCAN single point with band energies (28 atoms, 48 k-points, bands at 4 k-points): 22 s on 4 vCPUs (Intel Xeon 6975P-C).", "Our DFT code, r²SCAN DFPT Γ-point phonons, permittivity and Born charges with their ground state (28 atoms, 24 k-points, further k-points of its own for the field's response): 56 s on 16 vCPUs (AMD EPYC).", "pydefect, finite-size charge corrections, 23 runs: 2 to 4 s each on 4 vCPUs, summing to 57 s.", "Its runs, timed or not, include those on the perfect crystal, and the semilocal search for the defect's structures."]}}